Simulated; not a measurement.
{"property": "adsorption energy", "adsorbate": "Hf(NMe2)4", "adsorbate_name": "tetrakis(dimethylamido)hafnium", "adsorbate_formula": "C8H24HfN4", "surface": "bare β-Ga₂O₃(010)", "series": ["Adsorption of compounds of Hf on bare β-Ga₂O₃(010), changing the ligands", "Adsorption of the compounds M(NMe2)4 on bare β-Ga₂O₃(010), changing the central atom M", "Adsorption of Hf(NMe2)4 on bare oxides, changing the oxide", "Adsorption of Hf(NMe2)4 on β-Ga₂O₃(010), changing how the surface is ended"], "definition": "The energy of the slab with one adsorbate, less those of the relaxed clean slab and the free adsorbate, so that a negative one means binding. It has no zero-point, thermal or spin–orbit term.", "method": "Plane-wave PAW DFT, with a dipole correction and Gaussian smearing of 0.01 eV, extrapolated to none. r²SCAN+rVV10 relaxed the slabs at a cutoff of 570 eV with the Γ point. rev-vdW-DF2, RPBE-D3, HSE06-D3 and ωB97M-V are self-consistent single points on those structures, at 510 eV (570 for ωB97M-V). D3 is the dftd3 library's, with zero damping for RPBE and Becke–Johnson damping for HSE06. The free adsorbate is in a box, at Γ, relaxed from a conformer that the learned potential OrbMol chose. The DFT code's cutoffs are the middle of a smooth edge, and its single points have its search for lower electronic states. The slab's runs have no spin, and that with the adsorbate was tested for a magnetic state.", "slab": "The slab was cut from the bulk crystal, with 6 planes, of which the lowest 2 are held. Its back is bare and relaxed. Its cell has 48 Ga and 72 O, and one adsorbate on one side, which is 0.73 per nm².", "search": "The learned potential PET-MAD with D3 and another learned potential proposed poses from 240 starts and 48 further moves. DFT took a few steps in 10 trials, and went on to relax 3. The search was for the whole molecule, and didn't look for its reactions, whose products may lie much lower. Starts were put in contact, so a barrier may lie between the gas and a structure here.", "known_errors": "Against 25 measured energies of small molecules on bare MgO, TiO₂ and ZnO, r²SCAN+rVV10 passed our check. It missed them by 0.12 eV on average (20% of their mean), always binding too strongly, and changes between like cases by 0.08 eV (23%). The other methods' errors in the energies were 9% in rev-vdW-DF2, 17% in RPBE-D3, 24% in HSE06-D3 and 19% in ωB97M-V. None of those adsorbates had Hf, so this case counts as unchecked. In 76 adsorptions of molecules on silicon and, less often, its oxide and nitride, mostly weak ones, the mean differences from our values corrected to CCSD(T) were 8% (0.05 eV) for r²SCAN+rVV10, 10% for rev-vdW-DF2, 12% for ωB97M-V, 15% for RPBE-D3 and 17% for HSE06-D3. In 70 random cases, two searches that were at least as thorough as this one differed by over 0.05 eV in five (by up to 1.2 eV, or about 50%), and in a sixth only one of them found a minimum with the molecule whole. So a lower structure is missed in a few per cent or more. In 25 cases, 1.3 to 2 times the area moved the energy by 0.02 eV on average (1%), and 0.19 at most. In 27 cases on nine crystalline faces, a slab half as thick again moved it by 0.01 eV on average (1%) and 0.08 at most, but on rutile TiO₂(110) the thickness moved it by up to 0.3 eV (12%).", "notes": ["The energies here count from a higher, metastable form."], "doubts": ["Some of these results are doubtful; see the notes after them."], "adsorption_energy_eV": {"r²SCAN+rVV10": -5.63, "rev-vdW-DF2": -4.76, "RPBE-D3": -4.38, "HSE06-D3": -5.57, "ωB97M-V": -5.9}, "agreement": "The 5 functionals agree on the sign. They span 1.52 eV, or 27% of r²SCAN+rVV10's value.", "in_r²SCAN+rVV10": {"geometry": {"about": "A bond here is a distance within 0.4 Å of the sum of two covalent radii, or 0.3 Å with H.", "binding": "Its Hf is bonded to 2 O of the surface; 3 of its N are each bonded to 1 Ga of the surface. Within the slab 1 Ga–O bond opened.", "bonds_to_the_surface": {"adsorbate Hf (which had bonds to 4 N) to surface O (which had bonds to 2 Ga)": {"ang": [2.05], "bond_index_ICOBI": [0.72]}, "adsorbate Hf (which had bonds to 4 N) to surface O (which had bonds to 3 Ga)": {"ang": [2.14], "bond_index_ICOBI": [0.52]}, "adsorbate N (which had bonds to 2 C and 1 Hf) to surface Ga (which had bonds to 3 O)": {"ang": [1.94, 2.02], "bond_index_ICOBI": [0.66, 0.54]}, "adsorbate N (which had bonds to 2 C and 1 Hf) to surface Ga (which had bonds to 4 O)": {"ang": [1.96], "bond_index_ICOBI": [0.62]}}, "height_of_its_lowest_N_over_the_outermost_O_ang": 1.64, "its_most_changed_bonds_free_and_adsorbed_ang": {"Hf–N": [[2.034, 2.522], [2.035, 2.3], [2.034, 2.217], [2.034, 2.096]], "C–N": [[1.445, 1.496], [1.445, 1.487], [1.449, 1.489], [1.449, 1.481]], "C–H": [[1.101, 1.083], [1.1, 1.089], [1.1, 1.091], [1.096, 1.087]]}, "largest_move_in_the_slab_but_for_H_ang": {"O": 0.49}, "shortest_distance_to_its_periodic_images_ang": 4.58}, "parts_of_the_energy_eV": {"straining_the_slab": 2.67, "straining_the_adsorbate": 4.47, "between_its_periodic_images_without_the_slab": -0.02, "joining_the_two_in_those_shapes": -12.75}, "rVV10's_term_within_the_whole_eV": -1.1, "bader_charges_e": {"net_on_the_adsorbate's_atoms": 0.4, "at_its_closest_bonds_before_and_after": {"surface O (which had bonds to 2 Ga)": [-1.24, -1.33], "adsorbate Hf (which had bonds to 4 N)": [2.4, 2.57], "surface O (which had bonds to 3 Ga)": [-1.25, -1.32], "surface Ga (which had bonds to 4 O)": [1.92, 1.87]}}, "dipole_of_the_free_adsorbate_debye": 0.01, "shift_of_the_vacuum_level_on_adsorption_eV": -1.43, "structure": {"about": "In Å, from the slab's nearest atom, with z along the outward normal.", "cell_ang": [[11.595, 0.0, 0.0], [-2.913, 11.854, 0.0], [0.0, 0.0, 32.0]], "adsorbate": ["Hf -2.73 -0.58 1.65", "C 0.34 -0.82 2.58", "N -0.37 0.27 1.88", "C 0.11 1.53 2.48", "H 1.41 -0.81 2.36", "H 0.20 -0.72 3.66", "H -0.04 -1.80 2.27", "H -0.26 1.63 3.50", "H -0.20 2.38 1.87", "H 1.21 1.53 2.52", "C -5.06 1.42 1.83", "N -3.57 1.47 1.69", "C -3.05 2.45 2.68", "H -5.44 0.40 1.96", "H -5.36 1.96 2.73", "H -5.59 1.93 1.02", "H -3.15 2.07 3.70", "H -3.61 3.39 2.59", "H -2.01 2.66 2.48", "C -5.10 -2.60 2.27", "N -3.76 -2.64 1.62", "C -2.97 -3.67 2.32", "H -5.77 -1.88 1.78", "H -5.00 -2.32 3.32", "H -5.58 -3.58 2.21", "H -1.94 -3.66 1.98", "H -3.02 -3.49 3.40", "H -3.36 -4.67 2.10", "C -1.93 -1.58 4.65", "N -2.75 -0.82 3.73", "C -3.85 -0.26 4.50", "H -1.20 -2.20 4.15", "H -1.39 -0.92 5.36", "H -2.55 -2.25 5.27", "H -4.57 0.27 3.89", "H -4.40 -1.04 5.04", "H -3.48 0.45 5.27"], "nearest_atoms_of_the_slab": ["Ga 0.00 0.00 0.00", "Ga -4.21 -3.23 -0.19", "Ga -3.03 2.35 -0.05", "O -1.61 -0.95 -0.03", "O -4.14 -0.64 0.03", "O -7.08 3.18 -0.06", "O -4.45 3.51 -0.14", "O -1.43 3.10 0.07", "O -1.50 -4.80 -0.04", "O -4.39 -5.00 -0.01", "Ga -5.81 -0.18 -0.39", "O 1.50 -1.06 -0.12", "O 1.31 3.49 0.05", "O -7.41 -0.70 0.02", "O -5.69 1.16 -1.63", "Ga -5.90 3.08 -1.52", "O -7.27 -4.82 0.04", "Ga -2.81 -0.69 -1.55", "Ga 1.43 -2.89 -0.45", "O -2.99 -2.71 -1.58", "O -2.96 1.23 -1.55", "Ga -0.31 3.07 -1.38", "O -5.60 -2.73 -1.45", "O 0.03 1.13 -1.46", "Ga -1.42 -3.77 -1.53", "Ga -8.72 2.76 -0.47", "Ga -4.32 5.32 -0.47", "O 1.44 -4.61 0.01"]}}, "orbital_levels_from_the_vacuum_eV": {"about": "A thin slab's edges differ from a thick crystal's, and may be those of either face. An empty level within 1.2 eV of the vacuum is left out.", "r²SCAN+rVV10": {"clean_slab_over_the_whole_zone": {"highest_filled": -6.41, "lowest_empty": -4.49}, "free_adsorbate": {"highest_filled": -4.74}, "with_the_adsorbate_on_the_mesh": {"highest_filled": -4.93, "lowest_empty": -2.96, "shares_of_those_on_the_adsorbate": [0.95, 0.03]}}, "HSE06": {"clean_slab_over_the_whole_zone": {"highest_filled": -7.19, "lowest_empty": -4.08}, "free_adsorbate": {"highest_filled": -5.38}, "with_the_adsorbate_on_the_mesh": {"highest_filled": -5.53, "lowest_empty": -2.59, "shares_of_those_on_the_adsorbate": [0.96, 0.03]}}}, "notes_on_the_results": {"doubts": ["It counts as whole, but has 1 Hf–N bond stretched by over 18%, and so has gone part of the way to a reaction."]}, "runs_below": "They are those on the slab with its adsorbate, and any that ran out of memory. The references' had like inputs, and are left out with their warnings. The first steps were stopped after six on purpose, which the DFT code can call a failure.", "run_times": ["run in the DFT code that needed more memory, 3 runs: 73 to 248 s each on 8 vCPUs (AMD EPYC).", "relaxations with a learned potential, and not DFT (157 atoms): 62 s on one shared H100.", "search for poses with the learned potential PET-MAD-S 1.6.0 and D3 (157 atoms): 2,560 s on 16 vCPUs (AMD EPYC).", "r²SCAN+rVV10 first steps from several poses in the DFT code, 3 runs (157 atoms): 274 to 629 s each on 8 vCPUs (AMD EPYC).", "r²SCAN+rVV10 relaxation, 3 runs (157 atoms): 142 to 349 s each on 8 vCPUs (AMD EPYC).", "r²SCAN+rVV10 single point, 2 runs (157 atoms): 123 to 176 s each on 16 vCPUs (AMD EPYC).", "rev-vdW-DF2 and RPBE single points (157 atoms): 65 s on 8 vCPUs (AMD EPYC).", "HSE06 single point (157 atoms): 18 s on one H200.", "ωB97M-V single point (157 atoms): 30 s on one H200."]}